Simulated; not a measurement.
{"formula": "Ti3MnPt12", "space_group": "P4/mmm", "property": "electric field gradients and quadrupole couplings", "method": {"name": "r²SCAN", "program": "dft", "known_error": "These runs use the DFT code's usual PAW data, as the ground state did."}, "notes": ["The gradients are for atoms at rest. Vzz is the tensor's principal value of largest size. A coupling is the size of eQVzz/h, for the isotope's tabulated quadrupole moment Q (Stone, IAEA, INDC(NDS)-0833, 2021). A site's number counts its element's sites in the structure's order.", "Spin–orbit coupling is left out, which can move the gradients at and beside Pt. In our tests it moved some heavy elements' by next to nothing, and Bi's in Bi₂Se₃ by over half.", "The gradients are those of the magnetic state, whose order, uneven filling of the orbitals or slight distortion can give a site a gradient or an asymmetry that the structure's symmetry forbids. Where it makes a site's atoms differ, the largest is given. An NQR line leaves out the hyperfine field of that order, which would split it.", "The remaining notes are on the crystal's structure and ground state.", "r²SCAN can give a metal moments that are too large, or that the real one lacks, and can choose the wrong order."], "caution": "Some of these results are doubtful; see the notes after them.", "structure": {"cell": {"a": 3.921, "c": 15.659}, "sites": [["Ti", "1a", 0, 0, 0], ["Ti", "2g", 0, 0, 0.2547], ["Mn", "1b", 0, 0, 0.5], ["Pt", "1c", 0.5, 0.5, 0], ["Pt", "1d", 0.5, 0.5, 0.5], ["Pt", "2h", 0.5, 0.5, 0.2482], ["Pt", "4i", 0, 0.5, 0.1241], ["Pt", "4i", 0, 0.5, 0.372]], "relaxed_in": "r²SCAN", "starting_structure": "a calculated one from the Alexandria database"}, "values": {"sites": {"Ti1": {"Vzz_1e21_V_per_m2": -0.25, "asymmetry": 0.0, "isotope": "49Ti", "quadrupole_coupling_size_MHz": 1.48, "highest_NQR_line_MHz": 0.318}, "Ti2": {"Vzz_1e21_V_per_m2": -0.05, "asymmetry": 0.15, "isotope": "49Ti", "quadrupole_coupling_size_MHz": 0.311, "highest_NQR_line_MHz": 0.066}, "Mn": {"Vzz_1e21_V_per_m2": 1.01, "asymmetry": 0.08, "isotope": "55Mn", "quadrupole_coupling_size_MHz": 8.05, "highest_NQR_line_MHz": 2.41}, "Pt1": {"Vzz_1e21_V_per_m2": -6.82, "asymmetry": 0.0, "Vzz_axis": "along c"}, "Pt2": {"Vzz_1e21_V_per_m2": -1.72, "asymmetry": 0.11, "Vzz_axis": "along c"}, "Pt3": {"Vzz_1e21_V_per_m2": -7.11, "asymmetry": 0.01, "Vzz_axis": "along c"}, "Pt4": {"Vzz_1e21_V_per_m2": -6.56, "asymmetry": 0.02, "Vzz_axis": "at right angles to c"}, "Pt5": {"Vzz_1e21_V_per_m2": -6.14, "asymmetry": 0.2, "Vzz_axis": "at right angles to c"}}}, "ground_state": {"method": "r²SCAN", "program": "dft", "energy_above_hull_meV_per_atom": 0, "magnetic_order": "antiferromagnetic"}, "notes_on_the_results": {"notes": ["At Pt2, a coarser mesh of k-points changes the gradient by 7%.", "By Löwdin's projections in the DFT code, Pt1's d orbitals hold 8.95 electrons, and dxy + dx²−y² − (dxz + dyz)/2 − dz² is +0.01, with z along the axis of Vzz; Pt3's d orbitals hold 8.95 electrons, and dxy + dx²−y² − (dxz + dyz)/2 − dz² is +0.02, with z along the axis of Vzz; Pt4's d orbitals hold 8.96 electrons, and dxy + dx²−y² − (dxz + dyz)/2 − dz² is +0.03, with z along the axis of Vzz. These counts move charge from anions to cations, so they compare only between sites with like neighbours, and to about 0.03 electron. A positive imbalance makes Vzz more positive, but uneven p orbitals, which aren't counted, often outweigh it.", "The gradient at Pt1, Pt2, Pt3, Pt4 and Pt5 is what is left of large parts that cancel.", "At Ti1, Ti2 and Mn, a coarser mesh of k-points may change the gradient by up to a quarter, or by 0.04 × 10²¹ V/m² where it is small.", "We haven't compared a gradient at Pt1, Pt2, Pt3, Pt4 and Pt5 with measurement, so the known error doesn't cover it."]}, "run_times": {"this_property": ["r²SCAN single point with electric field gradients (32 atoms, 200 k-points, spin-polarised): 2.8 min on 16 vCPUs (Intel Xeon).", "r²SCAN single point with electric field gradients on a coarser k-mesh as a check (32 atoms, 112 k-points, spin-polarised): 77 s on 16 vCPUs (Intel Xeon).", "r²SCAN single point (32 atoms, 432 k-points, spin-polarised): 5.6 min on 16 vCPUs (Intel Xeon).", "Together these used 2.6 vCPU-hours."]}}